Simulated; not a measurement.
{"property": "hyperfine couplings of a paramagnetic defect, as ESR and ENDOR would see them", "host": "Hf₀.₅Zr₀.₅O₂ in hafnia's polar orthorhombic form, with Hf and Zr in alternate (001) planes", "formula": "HfZrO4", "defect": "Y on a site of Zr next to an interstitial H", "symbol": "Y_Zr–H_i", "charge": 1, "spin_S": "1/2", "method": "Every coupling is calculated by DFT, and not measured, in the plane-wave PAW program VASP 6.6.1 (a patched build), with the tensors as in Szász, Hornos, Marsman and Gali (Phys. Rev. B 88, 075202). Each is under its method's name: the screened hybrid HSE06; DD-PBE0, an unscreened hybrid with a share of 1/ε∞ = 0.205 of exact exchange (with ε∞ from r²SCAN in our DFT code); the meta-GGA r²SCAN; or the GGA PBEsol. With less exact exchange a trapped carrier tends to spread further. The cell has 144 sites, on r²SCAN's lattice from our DFT code, with the Γ point alone, a cutoff of 400 eV and the PAW files H, Hf_sv, O, Y_sv and Zr_sv_GW. The starting structure and the spin came from an earlier search over sites, shapes and spins, in r²SCAN and HSE06 in our DFT code. HSE06 relaxed it at that spin, aiming at forces under 0.05 eV/Å. Each method was then made self-consistent at that one structure and spin, from HSE06's orbitals. The contact term includes VASP's perturbative term for the core's polarisation at O, which VASP finds with a GGA's potential in every method. It leaves out the frozen core's polarisation at Hf, Y and Zr. No quadrupole coupling is given for Hf, as the field gradient there depends too much on the PAW file or on spin–orbit coupling. The calculation is scalar-relativistic, with no spin–orbit coupling, and so has no g shift and no orbital term. It has no vibrations either. Nuclear spins, moments and abundances are from EasySpin's table, after Stone (IAEA INDC(NDS)-0658 and 0650).", "lab_check": "For nuclei other than transition-metal guests' own, the method passed its check against 73 measured couplings of 45 centres: HSE06's median error in a coupling's size was 7%, with 65 within 30%. DD-PBE0's was 7%, r²SCAN's 10% and PBEsol's 19%. HSE06's median error in 16 measured quadrupole couplings' sizes was 8%, and 58 of 71 centres had the point group of their source's model. Signs weren't checked, and many of the measured values were read from abstracts or from others' tables. Another 8 measured centres have no finished calculation.", "known_error": "In tests in HSE06 on a few centres, the largest coupling of the atom with the most spin changed by up to 7% in a cell twice as large (5 centres, in SiC, AlN, Si₃N₄ and HfO₂), by up to 3% with a higher cutoff and finer grids (9 centres), and by under 1% when relaxed further (10). In the first two of those tests, weaker couplings changed by up to 11% and 6%. All of those were at the Γ point. For five more centres in smaller cells of InGaZnO₄, In₂O₃ and ZnO, three of them at a mean-value point, the higher cutoff and finer grids changed none by over 4%. In narrower gaps the spin reaches further, and the errors are larger: for Se⁺ in Si, in PBEsol, 512 sites on a mesh changed the nearest Si's coupling by about 20%, and a weaker one by over a factor of two. Each PAW file was tested on a few small radicals or free ions, against all-electron X2C in PySCF in the same functional, with the coupling's operator by our own code. Each isotope below has VASP's error in a for the worst test with s-like spin, and for the worst with pure p or d spin, whose a comes from polarisation alone, where there was such a test. Those errors are percentages of the all-electron HSE06 value, and a positive one lies on the side away from zero. With p or d spin, much of r²SCAN's and PBEsol's difference from HSE06 in a is this error in the core's treatment, so b and the atoms' spins compare the functionals more fairly. The field gradients weren't tested in that way. Quadrupole couplings of B, Zn, Ga, Ge and In may be somewhat off. Searching 61 defects again, with three times the random moves, found a lower state at 7 of their 183 stable charges (4%).", "definitions": "Couplings are for H = S·A·I, with the state's whole spin S, and include the sign of the isotope's magnetic moment. The isotropic part a is the contact term. The axial part b is half of the dipolar principal value of largest size, so an axial tensor has a + 2b along its axis and a − b across it. At g = 2, 28.0 MHz splits a line by 1 mT. Vzz is the electric field gradient's principal value of largest size, and η is |Vxx − Vyy|/|Vzz|. In the methods other than HSE06, b and Vzz are from the principal values whose axes lie nearest to HSE06's. An atom's spin is the net spin, in electrons, of all the space that is nearer to it than to any other atom, so a vacancy's is shared among its neighbours. The parts by angular momentum are those within its PAW sphere, which misses much of a diffuse orbital and can take in some of a neighbour's. Places are in Å from the defect's middle. They and the axes are in the Cartesian frame of the primitive cell below. A small v is a vacancy.", "notes": ["The search met a lower state, at this charge or another, in which the host had rearranged further or another defect had formed. That state wasn't taken as a start.", "A small a of Zr is rough, and wasn't used in finding the point group. The couplings were calculated with VASP's fine grid doubled. "], "structure_in_HSE06": {"in_words": "One Y lies on a 7-fold site of Zr, with 8 O at 2.14 to 3.02 Å and 1 H at 2.74 Å. One H lies between the sites, with 1 O at 0.97 Å. Those two atoms are 2.74 Å apart.", "atoms_as_element_x_y_z_spin": ["Y 1.34 -0.24 0.15 0.00", "H -1.34 0.24 -0.15 0.00", "O -0.65 0.77 -0.57 0.00", "O -2.43 -1.16 -1.10 0.00", "O 2.11 1.59 -0.65 0.00", "O 2.69 -1.29 1.50 0.00", "O -3.15 1.52 -0.51 0.01", "O 0.12 -1.63 -1.19 0.00", "O 2.90 -1.29 -1.16 0.00", "O -0.03 -1.59 1.48 0.00", "O 0.49 0.93 2.06 0.61", "Hf -1.06 -0.30 -2.50 0.00", "Zr -1.41 2.65 0.16 -0.01", "O -1.79 1.41 1.93 0.33", "O -2.64 -1.20 1.45 0.00", "Zr -4.05 -0.21 0.17 0.00", "Zr -1.37 -2.60 0.16 0.00"]}, "spin_on_all_atoms_by_element": {"HSE06": {"H": 0.0, "Hf": -0.03, "O": 1.04, "Y": 0.0, "Zr": -0.01}, "DD-PBE0": {"H": 0.0, "Hf": -0.03, "O": 1.04, "Y": 0.0, "Zr": -0.01}, "r²SCAN": {"H": 0.0, "Hf": -0.03, "O": 1.04, "Y": 0.0, "Zr": -0.01}, "PBEsol": {"H": 0.0, "Hf": -0.02, "O": 1.03, "Y": 0.0, "Zr": -0.01}}, "isotopes": {"¹H": {"I": "1/2", "γ/2π_MHz/T": 42.577, "natural_abundance_percent": 99.9885, "tests_on_radicals": {"with s-like spin": {"all_electron_a_in_HSE06_MHz": 1440, "VASP's_error_percent": {"HSE06": 0, "r²SCAN": 1, "PBEsol": 0}}}}, "⁸⁹Y": {"I": "1/2", "γ/2π_MHz/T": -2.095, "natural_abundance_percent": 100.0, "tests_on_radicals": {"with pure d spin": "none", "with s-like spin": {"all_electron_a_in_HSE06_MHz": -782, "VASP's_error_percent": {"HSE06": 3, "r²SCAN": 4, "PBEsol": 3}}, "VASP's_error_in_b_in_HSE06_percent": 8}}, "¹⁷O": {"I": "5/2", "γ/2π_MHz/T": -5.774, "Q_barn": -0.0256, "natural_abundance_percent": 0.038, "tests_on_radicals": {"with s-like spin": {"all_electron_a_in_HSE06_MHz": -275, "VASP's_error_percent": {"HSE06": 3, "r²SCAN": 15, "PBEsol": 6}}, "with pure p spin": {"all_electron_a_in_HSE06_MHz": -58.8, "VASP's_error_percent": {"HSE06": 5, "r²SCAN": 69, "PBEsol": 19}}, "VASP's_error_in_b_in_HSE06_percent": 2}}, "¹⁷⁷Hf": {"I": "7/2", "γ/2π_MHz/T": 1.728, "Q_barn": 3.37, "natural_abundance_percent": 18.6, "tests_on_radicals": {"with pure d spin": "none", "with s-like spin": {"all_electron_a_in_HSE06_MHz": 511, "VASP's_error_percent": {"HSE06": 10, "r²SCAN": 10, "PBEsol": 12}}, "VASP's_error_in_b_in_HSE06_percent": -7}}, "⁹¹Zr": {"I": "5/2", "γ/2π_MHz/T": -3.975, "Q_barn": -0.176, "natural_abundance_percent": 11.22, "tests_on_radicals": {"with pure d spin": {"all_electron_a_in_HSE06_MHz": 241, "VASP's_error_percent": {"HSE06": 16, "r²SCAN": 58}}, "with s-like spin": {"all_electron_a_in_HSE06_MHz": -255, "VASP's_error_percent": {"HSE06": -12, "r²SCAN": -9, "PBEsol": -10}}, "VASP's_error_in_b_in_HSE06_percent": 0}}}, "about_the_shells": "No symmetry was imposed on the runs. The approximate point group has those of the crystal's operations that keep the nearby atoms within 0.07 Å (0.2 Å in a flexible network, if its bonds match), and the main spins and their couplings within 15%, in HSE06 or on a mesh if one was run. Spins and tensors are averaged over it, since the supercell and its k-point often have less symmetry than the defect. Where they split like nuclei by more than that, the group found is too low. A shell is the nuclei of one element that lie about as far from the defect's middle and whose principal values match within about 5% of the largest, by symmetry or by chance. Its values are their mean, and its place, neighbours and axis are those of one of them. Only the defect's own atoms, those with the most spin and the most strongly coupled are given, and none that lies nearly as close to the defect's image in the next cell. The values are for one frozen structure, whose spin can be gathered on fewer atoms than ESR finds. A real centre that hops or tunnels between like distortions shows their average, and one on another of the host's sites may differ.", "approximate_point_group": "C1", "shells": [{"nucleus": "¹H", "count": 1, "role": "the defect's own", "place_Å": "-1.34 0.24 -0.15", "from_the_nearest_atom_with_the_most_spin_Å": 2.96, "neighbours": "1 O at 0.97 Å, 1 Hf at 2.43 Å, 1 Zr at 2.43 Å and 1 Y at 2.74 Å", "spin_on_each_atom": {"HSE06": -0.002, "DD-PBE0": -0.002, "r²SCAN": -0.002, "PBEsol": -0.001}, "isotropic_a_MHz": {"HSE06": 0.0, "DD-PBE0": -0.01, "r²SCAN": -0.04, "PBEsol": -0.08}, "axial_b_MHz": {"HSE06": 2.42, "DD-PBE0": 2.4, "r²SCAN": 2.28, "PBEsol": 2.01}, "principal_values_in_HSE06_MHz": [4.85, -3.48, -1.37], "axis_of_b_in_HSE06": "0.27 0.40 0.87"}, {"nucleus": "⁸⁹Y", "count": 1, "role": "the defect's own", "place_Å": "1.34 -0.24 0.15", "from_the_nearest_atom_with_the_most_spin_Å": 2.4, "neighbours": "8 O at 2.14 to 3.02 Å and 1 H at 2.74 Å", "spin_on_each_atom": {"HSE06": -0.001, "DD-PBE0": -0.001, "r²SCAN": -0.001, "PBEsol": 0.0}, "spin_in_its_sphere_in_HSE06": {"d": -0.002}, "isotropic_a_MHz": {"HSE06": 1.06, "DD-PBE0": 0.96, "r²SCAN": 1.11, "PBEsol": 0.85}, "axial_b_MHz": {"HSE06": -0.56, "DD-PBE0": -0.56, "r²SCAN": -0.56, "PBEsol": -0.54}, "principal_values_in_HSE06_MHz": [1.65, 1.59, -0.06], "axis_of_b_in_HSE06": "-0.11 0.45 0.89"}, {"nucleus": "¹⁷O", "count": 1, "role": "the one with the most spin in HSE06", "place_Å": "0.49 0.93 2.06", "neighbours": "2 Hf at 2.10 to 2.15 Å, 1 O at 2.34 Å and 1 Y at 2.40 Å", "spin_on_each_atom": {"HSE06": 0.61, "DD-PBE0": 0.587, "r²SCAN": 0.536, "PBEsol": 0.454}, "spin_in_its_sphere_in_HSE06": {"s": 0.011, "p": 0.509}, "isotropic_a_MHz": {"HSE06": -52.1, "DD-PBE0": -46.8, "r²SCAN": -76.8, "PBEsol": -27.5}, "core's_part_of_a_in_HSE06_MHz": 81.5, "axial_b_MHz": {"HSE06": -95.2, "DD-PBE0": -91.7, "r²SCAN": -84.1, "PBEsol": -69.0}, "principal_values_in_HSE06_MHz": [-242, 43.7, 42.3], "axis_of_b_in_HSE06": "0.85 -0.49 0.18", "quadrupole_coupling_eQVzz/h_MHz": {"HSE06": -10.3, "DD-PBE0": -9.81, "r²SCAN": -8.7, "PBEsol": -6.9}, "η_in_HSE06": 0.14}, {"nucleus": "¹⁷O", "count": 1, "place_Å": "-1.79 1.41 1.93", "from_the_nearest_atom_with_the_most_spin_Å": 2.34, "neighbours": "2 Hf at 2.06 to 2.33 Å, 1 Zr at 2.20 Å and 1 O at 2.34 Å", "spin_on_each_atom": {"HSE06": 0.331, "DD-PBE0": 0.339, "r²SCAN": 0.338, "PBEsol": 0.323}, "spin_in_its_sphere_in_HSE06": {"s": 0.008, "p": 0.286}, "isotropic_a_MHz": {"HSE06": -43.6, "DD-PBE0": -40.0, "r²SCAN": -56.7, "PBEsol": -26.0}, "core's_part_of_a_in_HSE06_MHz": 46.4, "axial_b_MHz": {"HSE06": -53.8, "DD-PBE0": -54.7, "r²SCAN": -54.1, "PBEsol": -49.6}, "principal_values_in_HSE06_MHz": [-151, 10.7, 9.62], "axis_of_b_in_HSE06": "0.99 0.11 0.13", "quadrupole_coupling_eQVzz/h_MHz": {"HSE06": -5.24, "DD-PBE0": -5.33, "r²SCAN": -5.09, "PBEsol": -4.62}, "η_in_HSE06": 0.35}, {"nucleus": "¹⁷⁷Hf", "count": 1, "place_Å": "-1.09 -0.33 2.78", "from_the_nearest_atom_with_the_most_spin_Å": 2.15, "neighbours": "7 O at 2.05 to 2.22 Å", "spin_on_each_atom": {"HSE06": -0.019, "DD-PBE0": -0.018, "r²SCAN": -0.017, "PBEsol": -0.012}, "spin_in_its_sphere_in_HSE06": {"s": -0.001, "p": -0.001, "d": -0.019}, "isotropic_a_MHz": {"HSE06": -22.1, "DD-PBE0": -21.1, "r²SCAN": -20.5, "PBEsol": -16.5}, "axial_b_MHz": {"HSE06": 0.72, "DD-PBE0": 0.67, "r²SCAN": 0.59, "PBEsol": 0.41}, "principal_values_in_HSE06_MHz": [-23.5, -22.2, -20.7]}, {"nucleus": "¹⁷O", "count": 1, "place_Å": "3.17 1.39 1.92", "from_the_nearest_atom_with_the_most_spin_Å": 2.72, "neighbours": "2 Hf at 2.08 to 2.13 Å, 1 Zr at 2.21 Å and 1 Y at 3.02 Å", "spin_on_each_atom": {"HSE06": 0.044, "DD-PBE0": 0.048, "r²SCAN": 0.064, "PBEsol": 0.078}, "spin_in_its_sphere_in_HSE06": {"s": 0.001, "p": 0.04}, "isotropic_a_MHz": {"HSE06": -7.57, "DD-PBE0": -7.21, "r²SCAN": -11.1, "PBEsol": -5.82}, "core's_part_of_a_in_HSE06_MHz": 6.62, "axial_b_MHz": {"HSE06": -7.89, "DD-PBE0": -8.38, "r²SCAN": -10.7, "PBEsol": -12.2}, "principal_values_in_HSE06_MHz": [-23.3, 0.43, 0.19], "axis_of_b_in_HSE06": "0.89 0.44 0.08", "quadrupole_coupling_eQVzz/h_MHz": {"HSE06": 0.81, "DD-PBE0": 0.77, "r²SCAN": 0.73, "PBEsol": 0.78}, "η_in_HSE06": 0.62}, {"nucleus": "¹⁷⁷Hf", "count": 1, "place_Å": "1.61 2.58 2.73", "from_the_nearest_atom_with_the_most_spin_Å": 2.1, "neighbours": "7 O at 2.09 to 2.26 Å", "spin_on_each_atom": {"HSE06": -0.009, "DD-PBE0": -0.009, "r²SCAN": -0.01, "PBEsol": -0.007}, "spin_in_its_sphere_in_HSE06": {"p": -0.001, "d": -0.009}, "isotropic_a_MHz": {"HSE06": -17.9, "DD-PBE0": -17.0, "r²SCAN": -17.6, "PBEsol": -13.9}, "axial_b_MHz": {"HSE06": -0.56, "DD-PBE0": -0.51, "r²SCAN": -0.47, "PBEsol": -0.32}, "principal_values_in_HSE06_MHz": [-19.1, -17.5, -17.3], "axis_of_b_in_HSE06": "0.67 0.66 0.34"}, {"nucleus": "⁹¹Zr", "count": 1, "place_Å": "-1.41 2.65 0.16", "from_the_nearest_atom_with_the_most_spin_Å": 3.2, "neighbours": "7 O at 2.07 to 2.20 Å and 1 H at 2.43 Å", "spin_on_each_atom": {"HSE06": -0.005, "DD-PBE0": -0.005, "r²SCAN": -0.005, "PBEsol": -0.004}, "spin_in_its_sphere_in_HSE06": {"s": -0.001, "d": -0.004}, "isotropic_a_MHz": {"HSE06": 3.02, "DD-PBE0": 2.68, "r²SCAN": 2.48, "PBEsol": 2.26}, "axial_b_MHz": {"HSE06": -0.18, "DD-PBE0": -0.2, "r²SCAN": -0.23, "PBEsol": -0.27}, "principal_values_in_HSE06_MHz": [3.36, 3.03, 2.65], "quadrupole_coupling_eQVzz/h_MHz": {"HSE06": 11.4, "DD-PBE0": 11.4, "r²SCAN": 10.8, "PBEsol": 10.7}, "η_in_HSE06": 0.12}], "agreement_between_methods": {"about": "Each is against HSE06. The overlap is 1 − Σ|s − s′|/Σ(|s| + |s′|) over all atoms, and is 1 where their spins are the same. The counts and the mean are over the shells above that have a principal value of 5 MHz or more in HSE06, and the mean is of the changes' sizes, in the principal value whose axis lies nearest to that of HSE06's largest. DD-PBE0 has nearly HSE06's share of exact exchange in this host, so their agreement is little test.", "DD-PBE0": {"overlap_of_the_atoms'_spins": 0.98, "shells_with_the_same_sign_of_a": "5 of 5", "same_strongest_shell": true, "mean_change_in_the_largest_principal_value_percent": 4}, "r²SCAN": {"overlap_of_the_atoms'_spins": 0.93, "shells_with_the_same_sign_of_a": "5 of 5", "same_strongest_shell": true, "mean_change_in_the_largest_principal_value_percent": 12}, "PBEsol": {"overlap_of_the_atoms'_spins": 0.85, "shells_with_the_same_sign_of_a": "5 of 5", "same_strongest_shell": true, "mean_change_in_the_largest_principal_value_percent": 26}}, "host_crystal": {"space_group": "Pc", "primitive_cell_Å": ["0.0000 5.0511 0.0000", "-0.0077 0.0000 5.0781", "5.2654 0.0000 -0.0080"], "supercell_matrix": [[-2, 1, -1], [1, -2, -1], [-1, -2, 1]], "nearest_image_Å": 12.5}, "run_times": ["a rough start in PBEsol or PBEsol+U, an HSE06 relaxation, and the couplings in HSE06 and then in the three other methods, in VASP (145 atoms): 15,030 s on 16 vCPUs (Intel Xeon)."]}